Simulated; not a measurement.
{"material": "amorphous Bi₆₈Ti₃₂ oxide", "family": "optical oxide films and glasses", "design": {"base": "Bi", "second": "Ti", "second_percent": 32, "third": null, "third_percent": 0, "fourth": null, "fourth_percent": 0}, "nominal_atomic_percent": {"Bi": 25.56, "O": 62.41, "Ti": 12.03}, "method": "One cell of this glass, which learned potentials quenched from the melt and DFT then relaxed. One cell's values scatter about the glass's. Springs kept the hot anions from pairing. So fast a quench leaves more disorder than a real glass has, and the composition may really crystallise or unmix. VASP then calculated the cells in r²SCAN+rVV10 at one k-point, without spin. A cell counts as relaxed if no force is over 0.15 eV/Å. A learned potential proposes how the ions follow a strain or a field, and directions in which it slides are pinned. That can leave one cell's modulus a fifth too high. The moduli are Voigt's averages, an upper bound. Neighbours are counted within 1.32 times the cation's usual distance to its three nearest anions, and their means are over the cations. The mean bond length averages each kind of bond's median. The formation energy is from the elements' crystals and molecules, whose runs had their own cutoff and k-meshes, with no correction. The electrons' responses are plain r²SCAN's. The spectrum is of independent electrons on a finer mesh, with the empty bands raised by HSE06's shift. Tauc's line is fitted where α is 30,000 to 200,000 per cm, and no gap is given where it ends well below the cells' lowest transitions. The index is at 633 nm, from ε∞ in a finite field, with that spectrum's dispersion.", "check_against_measurements": {"summary": "Against measurements on dense films and bulk glasses of oxides and oxynitrides, this method's mean error, and its root-mean-square error in a change, were: density 1% low and 5% (45 cases); Young's modulus 18% low and 21% (29 cases); index 1% high and 3% (34 cases); dielectric constant κ 3% low and 37% (76 cases); Tauc gap 13% low and 23% (31 cases, and 1 with no value). Over amorphous materials of all sorts, they were 1% high and 2% for 50 bond lengths, and 1% high and 13% for 53 coordination numbers. No formation energy or thermal conductivity was compared.", "properties": {"density": {"bar": "met", "least_change_taken_as_resolved": "12%"}, "Young's modulus": {"bar": "missed, with an error in a change of 21% (23% among films), against a bar of 11% and 64% for predicting no change", "least_change_taken_as_resolved": "26%"}, "refractive index": {"bar": "missed, with an error in a change of 4.1% among films, against a bar of 3.5% and 19% for predicting no change", "least_change_taken_as_resolved": "7%"}, "dielectric constant κ": {"bar": "missed, with an error in a change of 37% (45% among films), against a bar of 15% and 90% for predicting no change", "least_change_taken_as_resolved": "57%"}, "Tauc gap": {"bar": "missed, with an error in a change of 23%, against a bar of 9% and 39% for predicting no change", "least_change_taken_as_resolved": "26%"}, "mean bond length": {"bar": "missed, with an error in a change of 2.7% among films, against a bar of 2% and 22% for predicting no change", "least_change_taken_as_resolved": "4%"}, "mean coordination number": {"bar": "missed, with an error in a change of 13% (15% among films), against a bar of 10% and 69% for predicting no change", "least_change_taken_as_resolved": "17%"}}}, "atoms_in_the_cell": {"Bi": 26, "O": 63, "Ti": 12}, "density_g_per_cm3": 7.377, "youngs_modulus_gpa": 65.695, "mean_coordination": 5.342, "mean_bond_length_angstrom": 2.188, "formation_energy_ev_per_atom": -2.031, "bulk_modulus_gpa": 52.975, "shear_modulus_gpa": 25.398, "failures": [], "structure_from_the_learned_potential": {"cubic_cell_side_angstrom": 11.701, "positions_angstrom": {"Bi": [[9.636, 0.761, 3.763], [10.807, 2.654, 9.273], [1.634, 2.048, 6.307], [1.962, 5.588, 1.175], [10.899, 11.461, 7.056], [3.912, 8.031, 6.792], [4.034, 2.42, 1.405], [11.077, 9.954, 1.572], [8.935, 10.115, 9.82], [3.349, 7.78, 10.508], [2.441, 3.4, 9.949], [7.804, 4.541, 8.948], [2.98, 5.237, 4.389], [7.229, 1.63, 11.417], [4.363, 0.668, 9.166], [5.971, 9.744, 11.603], [5.284, 3.322, 6.641], [9.628, 3.747, 5.708], [4.499, 7.921, 2.761], [4.394, 11.672, 5.625], [6.478, 5.846, 0.809], [6.825, 6.247, 5.243], [9.762, 6.951, 7.483], [11.005, 6.987, 3.55], [10.358, 7.103, 11.339], [9.712, 4.04, 0.92]], "O": [[5.111, 1.415, 11.503], [3.373, 9.713, 11.546], [6.62, 7.34, 3.04], [0.149, 8.614, 4.704], [2.586, 0.892, 1.247], [9.027, 3.586, 10.444], [8.522, 2.544, 3.898], [8.846, 5.636, 5.105], [11.242, 1.776, 2.901], [5.39, 10.044, 6.665], [8.706, 6.491, 9.268], [6.783, 1.58, 9.097], [2.689, 5.487, 9.274], [8.711, 5.923, 0.9], [9.74, 4.67, 7.723], [3.451, 4.005, 0.023], [1.438, 6.355, 3.255], [5.118, 8.279, 9.379], [0.566, 10.374, 9.174], [1.863, 3.738, 2.193], [10.409, 8.549, 8.836], [11.421, 7.813, 1.567], [2.927, 9.399, 5.523], [0.795, 7.822, 10.675], [7.43, 0.892, 1.989], [10.04, 9.486, 11.554], [2.408, 8.281, 8.519], [7.595, 8.601, 10.589], [0.821, 3.734, 4.864], [9.42, 1.298, 8.409], [5.295, 7.731, 0.623], [7.0, 9.796, 1.842], [7.569, 11.311, 11.059], [7.876, 2.961, 6.753], [2.508, 6.204, 6.357], [6.593, 6.431, 7.573], [0.376, 1.203, 8.024], [5.828, 1.264, 6.626], [2.432, 0.892, 10.127], [6.939, 10.571, 4.241], [8.081, 11.314, 6.814], [0.745, 11.282, 5.428], [1.286, 3.823, 7.624], [11.202, 1.116, 10.727], [10.26, 1.266, 5.694], [4.102, 2.742, 8.841], [10.796, 4.619, 2.81], [3.908, 5.941, 2.222], [0.179, 6.705, 8.049], [9.373, 8.817, 3.076], [1.892, 10.09, 2.779], [5.517, 1.315, 3.603], [3.2, 0.475, 7.272], [11.348, 5.079, 0.082], [6.544, 3.513, 1.742], [7.628, 8.881, 7.997], [6.448, 5.931, 10.345], [7.646, 8.358, 5.301], [4.383, 6.953, 4.751], [0.979, 10.711, 0.292], [4.603, 10.905, 2.0], [6.071, 3.89, 4.581], [3.543, 2.891, 5.622]], "Ti": [[1.626, 5.587, 7.812], [6.737, 2.703, 3.327], [6.238, 11.455, 2.737], [7.186, 9.767, 6.481], [0.879, 11.688, 10.415], [7.729, 1.316, 7.588], [2.783, 10.825, 1.282], [6.752, 7.44, 9.161], [7.664, 8.93, 3.38], [0.58, 8.501, 9.068], [0.344, 3.385, 3.192], [1.421, 9.838, 4.589]]}}, "structure_relaxed_by_dft": {"cubic_cell_side_angstrom": 11.645, "positions_angstrom": {"Bi": [[9.606, 0.724, 3.773], [10.72, 2.733, 9.234], [1.592, 1.958, 6.344], [1.876, 5.589, 1.152], [10.81, 11.416, 7.091], [3.925, 7.981, 6.766], [4.011, 2.477, 1.419], [11.084, 9.879, 1.576], [8.888, 10.06, 9.788], [3.308, 7.743, 10.444], [2.423, 3.401, 9.889], [7.67, 4.525, 8.905], [2.988, 5.169, 4.321], [7.21, 1.662, 11.357], [4.379, 0.681, 9.133], [5.887, 9.723, 11.56], [5.222, 3.269, 6.533], [9.617, 3.741, 5.675], [4.447, 7.89, 2.765], [4.315, 0.029, 5.575], [6.405, 5.81, 0.832], [6.789, 6.173, 5.179], [9.62, 6.937, 7.454], [10.945, 6.951, 3.567], [10.266, 7.067, 11.25], [9.665, 3.99, 0.944]], "O": [[5.07, 1.447, 11.432], [3.346, 9.708, 11.446], [6.601, 7.274, 3.01], [0.127, 8.637, 4.717], [2.556, 0.942, 1.315], [8.942, 3.554, 10.415], [8.525, 2.549, 3.903], [8.876, 5.645, 5.004], [11.181, 1.726, 2.82], [5.367, 10.006, 6.638], [8.631, 6.445, 9.291], [6.789, 1.631, 9.069], [2.64, 5.515, 9.242], [8.662, 5.89, 0.906], [9.637, 4.673, 7.699], [3.427, 4.044, 0.018], [1.482, 6.345, 3.278], [5.083, 8.269, 9.302], [0.46, 10.331, 9.122], [1.898, 3.73, 2.209], [10.305, 8.444, 8.917], [11.418, 7.729, 1.566], [2.948, 9.311, 5.417], [0.807, 7.788, 10.607], [7.471, 0.891, 2.046], [9.94, 9.385, 11.555], [2.38, 8.265, 8.444], [7.533, 8.549, 10.552], [0.853, 3.673, 4.833], [9.398, 1.27, 8.345], [5.216, 7.707, 0.629], [6.988, 9.742, 1.84], [7.506, 11.266, 11.016], [7.805, 2.958, 6.705], [2.551, 6.143, 6.332], [6.639, 6.386, 7.531], [0.407, 1.141, 8.155], [5.801, 1.21, 6.651], [2.452, 0.922, 10.133], [6.921, 10.511, 4.237], [8.103, 11.282, 6.723], [0.829, 11.281, 5.446], [1.248, 3.826, 7.62], [11.176, 1.252, 10.75], [10.318, 1.323, 5.683], [4.09, 2.765, 8.737], [10.8, 4.597, 2.801], [3.904, 5.884, 2.237], [0.148, 6.722, 7.928], [9.36, 8.743, 3.079], [1.876, 10.037, 2.728], [5.51, 1.284, 3.599], [3.138, 0.413, 7.294], [11.337, 4.995, 0.071], [6.581, 3.474, 1.688], [7.605, 8.873, 7.964], [6.334, 5.911, 10.292], [7.571, 8.3, 5.28], [4.437, 6.883, 4.747], [0.963, 10.732, 0.232], [4.606, 10.862, 1.925], [6.051, 3.853, 4.496], [3.579, 2.52, 5.474]], "Ti": [[1.594, 5.592, 7.762], [6.755, 2.646, 3.274], [6.233, 11.385, 2.731], [7.146, 9.742, 6.428], [0.844, 0.083, 10.293], [7.688, 1.314, 7.535], [2.748, 10.818, 1.24], [6.716, 7.423, 9.144], [7.639, 8.86, 3.363], [0.559, 8.467, 9.005], [0.369, 3.315, 3.169], [1.427, 9.82, 4.564]]}}, "run_times": ["melt and quench on the learned potential PET-MAD-S 1.6 (with VASP's single points, to correct its pressure), 6 runs (96 to 101 atoms): 4,546 to 8,954 s each on 4 vCPUs (AMD EPYC, Intel Xeon).", "r²SCAN+rVV10 relaxation in VASP, 6 runs (96 to 101 atoms): 1,203 to 2,803 s each on 16 vCPUs (AMD EPYC, Intel Xeon).", "r²SCAN response to a field in VASP, 3 runs (96 to 101 atoms): 1,003 to 2,282 s each on 16 vCPUs (AMD EPYC, Intel Xeon).", "r²SCAN response to a field in VASP (again, by damped steps, as the Born charges had missed their sum rule), 2 runs (96 to 101 atoms): 2,536 to 2,795 s each on 16 vCPUs (AMD EPYC).", "r²SCAN+rVV10 force constants in VASP (101 atoms): 1,622 s on 16 vCPUs (Intel Xeon).", "r²SCAN+rVV10 elastic constants in VASP, 6 runs (96 to 101 atoms): 1,454 to 3,145 s each on 16 vCPUs (AMD EPYC).", "HSE06 levels in VASP, 4 runs (96 to 101 atoms): 270 to 385 s each on 16 vCPUs (AMD EPYC, Intel Xeon).", "r²SCAN optical spectrum in VASP, 4 runs (96 to 101 atoms): 720 to 1,417 s each on 16 vCPUs (AMD EPYC).", "r²SCAN response to a field in VASP, with no result: 6,125 s on 16 vCPUs (Intel Xeon).", "r²SCAN response to a field in VASP (again, by damped steps, as the Born charges had missed their sum rule), with no result: 1,749 s on 16 vCPUs (Intel Xeon)."]}